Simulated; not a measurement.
{"formula": "Cu3InTiSe4", "space_group": "P2_1/m", "property": "Bader charges", "method": {"name": "r²SCAN, with Bader's analysis of the density", "program": "our DFT code", "known_error": "In our tests on over 100 crystals, our DFT code's and VASP's mean charges of an element differed by 0.01 e in the median, and by about 0.3 e at most, in perchlorates, where our DFT code's match a calculation with all the electrons."}, "notes": ["Sites are numbered by element in the order of the structure's list, and are given only where an element's atoms differ by 0.05 e or more.", "A Bader charge is not an oxidation state: in a salt it's usually smaller, and in an alloy it also counts how the atoms share the space.", "Our own script averages the atoms' charges, and gives any maximum of the density on a bond between two like atoms of a non-metal or metalloid to those atoms.", "The remaining notes are on the crystal's structure and ground state.", "r²SCAN puts Cu's and Ag's filled d levels too high, so such a compound's gap is typically 0.6 to 1.1 eV too narrow, and can close."], "caution": "The crystal's structure or ground state is in some doubt; see the notes after the results.", "structure": {"cell": {"a": 5.744, "b": 7.668, "c": 9.911, "beta": 108.41}, "sites": [["Cu", "2e", 0.1417, 0.25, 0.2961], ["Cu", "4f", 0.2781, 0.01, 0.4969], ["In", "2e", 0.0981, 0.25, 0.8882], ["Ti", "2e", 0.6359, 0.25, 0.2829], ["Se", "2e", 0.7827, 0.25, 0.0868], ["Se", "2e", 0.9807, 0.25, 0.507], ["Se", "4f", 0.3894, 0.5075, 0.2786]], "relaxed_in": "r²SCAN", "starting_structure": "a calculated one from the Open Quantum Materials Database"}, "values": {"mean_charges_e": {"Cu": 0.35, "In": 0.71, "Ti": 1.6, "Se": -0.84}, "charges_of_unlike_sites_e": {"Cu1": 0.3, "Cu2": 0.37, "Se1": -0.92, "Se2": -0.84, "Se3": -0.8}, "mean_basin_volumes_Å3": {"Cu": 13.7, "In": 33.3, "Ti": 10.6, "Se": 30.5}}, "ground_state": {"method": "r²SCAN", "program": "our DFT code", "energy_above_hull_meV_per_atom": 105, "magnetic_order": "none"}, "notes_on_the_results": {"notes": ["The remaining notes are on the crystal's structure and ground state.", "The crystal's relaxation moved far from the starting structure."]}, "run_times": {"this_property": ["Our DFT code, r²SCAN single point with Bader charges (18 atoms, 90 k-points): 24 s on 16 vCPUs (Intel Xeon)."]}}